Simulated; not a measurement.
{"material": "amorphous SiO₂/largely crystalline HfO₂ with an oxide layer of 75% Ho and 25% Gd", "family": "dipole layers between amorphous silica and largely crystalline hafnia", "design": {"dopant": "Ho", "codopant": "Gd", "share": 25}, "added_cations_1e14_per_cm2": {"Gd": 1.81, "Ho": 5.44}, "method": "Learned potentials made this structure. NEP89 quenched the two films, and PET-MAD relaxed them, and then, with every mass set to 25 u, melted the middle of the stack at 5000 K, held it at 3200 K for 4.5 ps, cooled it to 1400 K in 9 ps and then to 100 K, and relaxed it. r²SCAN in VASP at 420 eV (PAW, Γ point, dipole correction) then relaxed it for up to 12 steps, towards 0.12 eV/Å. Atoms tagged 0 stayed where the potentials put them, and those tagged 2 moved as one body. A threshold shift is the vacuum step of a blank, which is the same stack with a layer of HfO₂, less this stack's. The learned potential is poor for open 4f shells, so it melted Y in place of Gd, and only the DFT relaxation tells the two apart. There Gd is trivalent, with its 4f electrons held in the core, so their levels are left out of the gap. The learned potential is poor for open 4f shells, so it melted Y in place of Ho, and only the DFT relaxation tells the two apart. There Ho is trivalent, with its 4f electrons held in the core, so their levels are left out of the gap. Our DFT code has no PAW file of Eu, Gd or Yb with 4f in the core, so VASP calculated these cells. The undoped ones are our DFT code's.", "check_against_measurements": "This method missed its check: for six elements, differences between mean shifts were 0.32 V off, where 0.25 was allowed and predicting no change gives 0.44. That supports a large change's direction, and not its size. The other quantities are unchecked. Measured with Gd alone, in other stacks: about −0.35 V from a cap of unknown dose, though +0.11 V without the gate's silicon overlayer (Caraveo-Frescas et al., Applied Physics Letters, 2012). No measured shift was compared for Ho.", "limits": "There is no silicon channel, gate metal or fixed charge, and the layer was put at the interface by hand. The potentials have no explicit long-range electrostatics. PET-MAD's energies favour large dipoles more than r²SCAN's do, so it probably exaggerates differences between layers. The slab's free faces can set its gap. The melt's height is fixed by an assumed volume for each oxide, which the added thickness mostly repeats.", "note": "This is one small glass. Its step scatters from glass to glass by 0.6 to 1.2 V, depending on the layer, so only the mean of many is a prediction. A state's shares are of its weight inside VASP's PAW spheres, and another division would give other shares.", "caution": "Some of these results are doubtful; see the notes after them.", "zero_of_the_shifts": "The blank only adds HfO₂ to HfO₂, which should shift nothing, yet its vacuum step lies 0.26 ± 0.05 V from that of the stack with no layer, for an unknown cause. So the zero of these shifts is unsure by about that much, and those from the blank were mostly more negative than the measured ones. This layer's mean shift is negative from the blank and positive from the stack with no layer, so the calculation doesn't show which way it moves a threshold.", "threshold_shift_of_all_cells_V": {"mean": -0.245, "standard_error": 0.076, "cells": 127, "mean_from_the_stack_with_no_layer": 0.015}, "r2SCAN": {"vacuum_step_hafnia_less_silica_eV": -0.305, "slab_gap_eV": 3.513, "highest_filled_state_shares": {"Si": 0.0, "O": 0.92, "Hf": 0.07, "Gd": 0.0, "Ho": 0.02}, "lowest_empty_state_shares": {"Si": 0.49, "O": 0.5, "Hf": 0.0, "Gd": 0.01, "Ho": 0.0}, "threshold_shift_V": -1.612, "largest_force_left_eV_per_angstrom": 0.225, "dopants": {"Gd": {"effective_coordination_number": 4.84, "oxygen_bond_angstrom": 2.267, "share_of_its_oxygens_on_Si": 0.67, "share_of_its_oxygens_on_Hf": 0.33}, "Ho": {"effective_coordination_number": 5.18, "oxygen_bond_angstrom": 2.228, "share_of_its_oxygens_on_Si": 0.2, "share_of_its_oxygens_on_Hf": 0.76}}, "Si_O_Si_bridges": 42, "oxygens_on_one_Si": 11, "O_O_bonds": 0}, "structure_from_the_learned_potentials": {"cell_angstrom": [10.5, 10.5, 29.0], "elements": "Si Si O O Si O Si O O O O O Si O O O Si O O O O Si O O Si O O O O O Si O O O O O O Si O O Si O O O Si O O O O O O Si O Si O O O Si O Si Si O Si Si Si Si Si O Si O Si O O O O Hf O Hf O O Hf O O Hf Hf Hf O Hf Hf O Hf O O O O O O O O Hf Hf O O O Hf Hf O Hf O O O O O Hf O O Hf Hf O O O Hf O O O O O Hf O O O Hf Hf O O O O Hf Hf Hf O O O O O Gd Ho O Ho O Ho O O O O O O Ho O O O Ho Gd Ho", "tags": "11101100101010010100111100111001100011101110011100100000011110100000011022212222111112112111122221212221221222112112221111211121112221221121212111111111111111111111", "positions_angstrom": [[10.113, 7.636, 11.54], [1.112, 4.828, 11.213], [9.609, 7.641, 10.007], [8.092, 8.083, 7.759], [0.27, 2.948, 9.04], [0.76, 8.722, 11.859], [3.524, 4.917, 7.785], [3.116, 3.634, 6.84], [5.39, 7.75, 8.602], [4.098, 6.416, 5.293], [4.585, 3.543, 11.482], [0.769, 2.7, 5.864], [4.389, 8.953, 9.309], [2.774, 8.664, 6.263], [2.64, 6.227, 7.426], [7.742, 1.559, 9.675], [5.498, 5.743, 5.925], [0.638, 4.408, 9.723], [1.29, 6.825, 5.337], [4.812, 10.078, 5.857], [3.353, 1.344, 14.914], [4.099, 4.796, 10.636], [0.329, 6.119, 11.774], [3.66, 1.16, 11.561], [6.309, 0.128, 6.051], [5.06, 5.32, 7.432], [6.942, 6.317, 14.452], [1.819, 6.844, 14.1], [3.415, 4.365, 9.261], [6.863, 2.955, 7.494], [2.055, 2.389, 6.82], [5.228, 1.99, 9.413], [6.251, 1.61, 11.844], [10.346, 6.828, 7.678], [1.585, 2.335, 8.378], [8.13, 5.674, 8.772], [0.679, 3.577, 12.187], [7.687, 1.165, 11.26], [2.817, 9.456, 13.634], [6.619, 6.899, 5.869], [10.406, 2.138, 11.867], [10.483, 1.939, 10.264], [7.104, 7.597, 10.531], [3.594, 10.123, 8.292], [2.75, 7.057, 6.032], [9.208, 7.698, 12.88], [5.395, 5.708, 10.294], [7.814, 10.042, 11.463], [6.418, 1.572, 5.292], [9.166, 7.465, 5.437], [0.86, 0.028, 15.581], [3.431, 10.082, 6.686], [10.021, 4.987, 5.927], [7.791, 7.989, 6.152], [2.642, 0.963, 6.322], [6.151, 4.342, 5.318], [6.517, 0.387, 7.636], [5.92, 7.508, 14.131], [5.477, 9.658, 10.364], [4.915, 2.007, 11.021], [3.158, 6.404, 14.938], [9.66, 3.036, 7.847], [6.397, 6.668, 9.406], [9.029, 7.041, 8.598], [10.364, 6.546, 6.067], [6.956, 3.012, 5.861], [6.589, 1.735, 8.522], [8.534, 3.008, 5.465], [9.867, 3.431, 6.272], [2.711, 5.365, 11.399], [6.614, 8.937, 11.319], [7.341, 9.453, 5.599], [5.792, 7.484, 23.702], [8.184, 9.233, 21.695], [2.984, 0.483, 23.649], [2.53, 5.802, 19.602], [5.463, 2.234, 21.891], [9.601, 0.48, 22.18], [5.791, 0.484, 23.702], [2.935, 9.235, 21.692], [0.007, 7.423, 17.941], [9.109, 5.594, 17.916], [1.498, 3.986, 19.802], [2.662, 2.268, 19.581], [0.08, 4.03, 18.299], [6.936, 9.233, 23.279], [1.546, 0.577, 19.453], [5.281, 4.126, 18.425], [4.35, 7.484, 22.175], [3.4, 7.377, 16.207], [2.515, 9.245, 19.557], [6.923, 3.82, 19.537], [8.88, 9.48, 17.707], [5.463, 5.733, 21.89], [2.934, 2.235, 21.693], [0.542, 0.48, 23.705], [2.934, 5.737, 21.693], [4.185, 2.25, 18.163], [8.232, 3.985, 23.654], [7.31, 9.806, 16.248], [1.687, 5.731, 23.28], [5.791, 3.985, 23.704], [0.212, 9.232, 21.892], [1.547, 2.633, 17.621], [6.937, 5.733, 23.28], [1.687, 2.232, 23.28], [9.304, 7.554, 19.742], [6.936, 2.233, 23.28], [0.542, 3.982, 23.708], [2.982, 3.984, 23.648], [6.824, 0.701, 19.607], [3.812, 9.547, 17.921], [8.184, 2.235, 21.696], [5.264, 0.446, 18.392], [8.415, 10.334, 14.767], [2.984, 7.484, 23.651], [9.6, 7.481, 22.18], [4.351, 3.985, 22.176], [4.025, 0.481, 20.094], [9.408, 3.995, 20.044], [5.561, 3.724, 16.485], [7.889, 5.812, 19.535], [0.212, 5.732, 21.893], [6.39, 9.201, 18.114], [1.42, 7.505, 19.716], [10.145, 7.629, 15.919], [0.211, 2.232, 21.895], [2.646, 0.81, 13.211], [4.061, 3.934, 20.117], [1.27, 9.059, 17.792], [0.544, 7.482, 23.705], [1.688, 9.23, 23.279], [9.6, 3.981, 22.181], [9.298, 2.384, 17.945], [8.233, 7.484, 23.655], [8.233, 0.482, 23.653], [6.806, 7.468, 19.841], [7.908, 9.205, 19.552], [4.351, 0.485, 22.177], [8.226, 2.18, 19.638], [5.462, 9.234, 21.889], [9.324, 0.44, 20.04], [8.184, 5.736, 21.695], [3.937, 7.547, 19.955], [3.86, 5.517, 18.132], [2.708, 7.78, 12.214], [3.402, 3.063, 16.168], [5.955, 8.504, 15.436], [5.045, 7.46, 18.047], [3.328, 8.196, 10.214], [2.691, 9.458, 15.976], [8.819, 1.942, 12.137], [6.218, 0.853, 16.668], [0.671, 1.045, 12.78], [4.377, 6.893, 13.851], [6.505, 5.776, 17.921], [3.081, 4.834, 15.123], [7.435, 4.906, 16.028], [6.074, 8.436, 12.76], [1.158, 5.742, 17.908], [9.346, 4.514, 15.276], [0.131, 0.547, 17.676], [10.169, 9.59, 14.026], [10.167, 6.161, 14.357]]}, "structure_after_r2SCAN": {"cell_angstrom": [10.5, 10.5, 29.0], "elements": "Si Si O O Si O Si O O O O O Si O O O Si O O O O Si O O Si O O O O O Si O O O O O O Si O O Si O O O Si O O O O O O Si O Si O O O Si O Si Si O Si Si Si Si Si O Si O Si O O O O Hf O Hf O O Hf O O Hf Hf Hf O Hf Hf O Hf O O O O O O O O Hf Hf O O O Hf Hf O Hf O O O O O Hf O O Hf Hf O O O Hf O O O O O Hf O O O Hf Hf O O O O Hf Hf Hf O O O O O Gd Ho O Ho O Ho O O O O O O Ho O O O Ho Gd Ho", "tags": "11101100101010010100111100111001100011101110011100100000011110100000011022212222111112112111122221212221221222112112221111211121112221221121212111111111111111111111", "positions_angstrom": [[10.057, 7.73, 11.492], [1.112, 4.926, 11.16], [9.548, 7.72, 9.966], [8.092, 8.083, 7.759], [0.278, 2.991, 9.025], [0.582, 8.931, 11.795], [3.524, 4.917, 7.785], [3.116, 3.634, 6.84], [5.414, 7.76, 8.568], [4.098, 6.416, 5.293], [4.637, 3.559, 11.462], [0.769, 2.7, 5.864], [4.394, 8.946, 9.272], [2.774, 8.664, 6.263], [2.64, 6.227, 7.426], [7.707, 1.553, 9.689], [5.498, 5.743, 5.925], [0.675, 4.46, 9.668], [1.29, 6.825, 5.337], [4.812, 10.078, 5.857], [3.063, 1.538, 14.671], [4.112, 4.812, 10.637], [0.501, 6.345, 11.577], [3.511, 1.246, 11.378], [6.309, 0.128, 6.051], [5.06, 5.32, 7.432], [6.809, 6.411, 14.384], [1.601, 7.102, 14.036], [3.424, 4.376, 9.262], [6.863, 2.955, 7.494], [2.055, 2.389, 6.82], [5.208, 2.016, 9.359], [6.123, 1.522, 11.814], [10.346, 6.828, 7.678], [1.585, 2.335, 8.378], [8.13, 5.674, 8.772], [0.483, 3.767, 12.153], [7.6, 1.186, 11.275], [2.723, 9.592, 13.514], [6.619, 6.899, 5.869], [10.254, 2.304, 11.838], [10.398, 2.045, 10.255], [7.08, 7.617, 10.539], [3.594, 10.123, 8.292], [2.75, 7.057, 6.032], [9.142, 7.616, 12.812], [5.4, 5.72, 10.266], [7.797, 10.062, 11.479], [6.418, 1.572, 5.292], [9.166, 7.465, 5.437], [0.51, 0.371, 15.382], [3.431, 10.082, 6.686], [10.021, 4.987, 5.927], [7.791, 7.989, 6.152], [2.642, 0.963, 6.322], [6.151, 4.342, 5.318], [6.517, 0.387, 7.636], [5.759, 7.596, 14.091], [5.454, 9.672, 10.332], [4.846, 2.019, 10.953], [2.934, 6.677, 14.891], [9.66, 3.036, 7.847], [6.405, 6.685, 9.4], [9.029, 7.041, 8.598], [10.364, 6.546, 6.067], [6.956, 3.012, 5.861], [6.589, 1.735, 8.522], [8.534, 3.008, 5.465], [9.867, 3.431, 6.272], [2.728, 5.326, 11.421], [6.579, 8.963, 11.303], [7.341, 9.453, 5.599], [5.334, 7.962, 23.399], [7.726, 9.711, 21.391], [2.526, 0.961, 23.346], [2.084, 6.23, 19.304], [5.005, 2.712, 21.588], [9.143, 0.958, 21.877], [5.333, 0.962, 23.399], [2.476, 9.712, 21.389], [-0.4, 7.914, 17.806], [8.668, 6.199, 17.688], [1.076, 4.437, 19.371], [2.2, 2.742, 19.284], [-0.349, 4.484, 17.751], [6.477, 9.711, 22.976], [1.129, 1.038, 19.163], [4.846, 4.573, 18.184], [3.892, 7.961, 21.872], [3.146, 7.759, 16.057], [2.116, 9.7, 19.296], [6.504, 4.284, 19.251], [8.491, 9.878, 17.445], [5.005, 6.211, 21.587], [2.476, 2.712, 21.39], [0.084, 0.958, 23.402], [2.476, 6.214, 21.39], [3.774, 2.702, 17.915], [7.774, 4.462, 23.351], [6.883, 10.169, 16.036], [1.229, 6.208, 22.977], [5.333, 4.462, 23.4], [-0.246, 9.71, 21.589], [1.154, 3.01, 17.259], [6.478, 6.21, 22.977], [1.229, 2.709, 22.977], [8.886, 8.061, 19.56], [6.478, 2.71, 22.977], [0.084, 4.459, 23.405], [2.524, 4.461, 23.345], [6.426, 1.244, 19.255], [3.414, 9.978, 17.665], [7.726, 2.712, 21.392], [4.841, 0.899, 18.126], [8.001, 10.57, 14.531], [2.526, 7.962, 23.348], [9.141, 7.959, 21.877], [3.892, 4.462, 21.873], [3.598, 0.924, 19.799], [8.992, 4.474, 19.689], [5.273, 4.065, 16.286], [7.464, 6.268, 19.292], [-0.246, 6.209, 21.59], [5.985, 9.687, 17.915], [0.99, 7.943, 19.46], [9.891, 8.062, 15.683], [-0.247, 2.71, 21.592], [2.464, 0.896, 13.0], [3.615, 4.379, 19.836], [0.872, 9.506, 17.576], [0.085, 7.959, 23.402], [1.23, 9.708, 22.976], [9.141, 4.459, 21.878], [8.85, 2.806, 17.616], [7.775, 7.962, 23.352], [7.775, 0.96, 23.35], [6.395, 7.92, 19.544], [7.506, 9.696, 19.294], [3.893, 0.963, 21.874], [7.851, 2.679, 19.352], [5.004, 9.712, 21.586], [8.893, 0.911, 19.747], [7.726, 6.213, 21.392], [3.507, 8.036, 19.684], [3.486, 5.992, 17.917], [2.535, 7.888, 12.113], [3.146, 3.258, 15.886], [5.778, 8.606, 15.373], [4.705, 7.902, 17.85], [3.316, 8.159, 10.124], [2.309, 9.767, 15.81], [8.668, 2.093, 12.109], [5.631, 1.143, 16.283], [0.506, 1.194, 12.704], [4.211, 6.999, 13.815], [6.101, 6.183, 17.647], [2.733, 5.125, 15.117], [7.202, 5.139, 16.038], [5.983, 8.492, 12.722], [0.74, 6.256, 17.584], [9.422, 4.784, 15.722], [-0.242, 1.0, 17.399], [9.823, 9.75, 13.955], [10.082, 6.391, 14.487]]}, "notes_on_the_results": {"known_limit": "Where our DFT code holds a lanthanide's 4f shell in the core, it uses pslibrary's PAW files with an added f projector. That projector was set by agreement with VASP, so a repeat in VASP isn't wholly independent. "}, "run_times": ["melt and quench of 2 cells with the learned potential PET-MAD, 64 runs (164 atoms): 2,476 to 5,236 s each on 4 vCPUs (AMD EPYC, Intel Xeon).", "r²SCAN relaxation in VASP, 128 runs (164 atoms): 1,748 to 6,874 s each on 16 vCPUs (AMD EPYC, Intel Xeon).", "HSE06 single point in VASP, 4 runs (164 atoms): 1,313 to 2,103 s each on 16 vCPUs (AMD EPYC, Intel Xeon)."]}